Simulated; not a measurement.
{"formula": "Ba3Au4Zn2In2", "space_group": "P-3m1", "property": "plasma frequency and Fermi velocity", "method": {"name": "r²SCAN", "program": "The DFT code and BoltzTraP2 26.3.1", "known_error": "In our tests on 28 metals, its plasma frequencies missed the measured ones by 13% in the median and were mostly too high, most of all in the magnets Fe and FeSn, at 1.7 and 2.6 times the measured."}, "notes": ["BoltzTraP2 interpolated the bands from 553 irreducible k-points. The sums over the Fermi surface are at 300 K, without spin–orbit coupling. The plasma frequency is Drude's, unscreened. All electrons are taken to have one mean free path λ, which isn't calculated. Correlations that make electrons heavier are left out."], "values": {"plasma_frequency_eV": 3.64, "rms_fermi_velocity_1e5_m_per_s": 5.09, "resistivity_times_mean_free_path_1e-16_ohm_m2": 22.3, "lowest_plasma_frequency_eV": 2.21, "highest_plasma_frequency_eV": 4.18, "resistivity_times_mean_free_path_along_best_axis_1e-16_ohm_m2": 18.2, "resistivity_times_mean_free_path_along_worst_axis_1e-16_ohm_m2": 40.8}, "structure": {"cell": {"a": 4.687, "c": 16.503}, "sites": [["Ba", "1a", 0, 0, 0], ["Ba", "2c", 0, 0, 0.2719], ["Au", "2d", "1/3", "2/3", 0.1323], ["Au", "2d", "1/3", "2/3", 0.6037], ["Zn", "2d", "1/3", "2/3", 0.8649], ["In", "2d", "1/3", "2/3", 0.4349]], "relaxed_in": "r²SCAN", "starting_structure": "a calculated one from the Alexandria database"}, "ground_state": {"method": "r²SCAN", "program": "dft", "energy_above_hull_meV_per_atom": 88, "magnetic_order": "none"}, "notes_on_the_results": {"notes": ["The plasma frequency is 4.18 eV in the ab plane and 2.21 along c, with a root mean square of 3.64. On their own k-mesh, these sums have 0.56 states per eV and atom at the Fermi level.", "The resistivity times λ is 18.2 × 10⁻¹⁶ Ω m² in the ab plane and 40.8 along c, with a harmonic mean of 22.3."]}, "run_times": {"this_property": ["r²SCAN single point with band energies, 7 runs (11 atoms, 225 k-points): from 8 s (bands at 36 k-points) to 54 s (bands at 320 k-points) on 16 vCPUs, summing to 3.0 min.", "BoltzTraP2, band interpolation and Boltzmann transport, 4 runs (11 atoms, 9 bands): from 6 s (36 irreducible k-points) to 9 s (88 irreducible k-points) on 4 vCPUs (Intel Xeon), summing to 29 s.", "Together these used 51 vCPU-minutes."]}}